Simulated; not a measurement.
{"formula": "Gd2Si2O7", "space_group": "Pnma", "property": "shifts of the vibrations at Γ with pressure", "method": {"name": "harmonic modes at Γ, from force constants by displacements in r²SCAN, in cells with 2% less and more volume, with the shape and atoms relaxed, in the same magnetic order", "program": "The DFT code, with our own scripts for the modes and their slopes", "known_error": "We haven't tested a magnet's slopes against measurement, but in 14 insulators without moments, half of 62 measured slopes, all under 10 cm⁻¹ per GPa, were met within 0.4."}, "notes": ["A Grüneisen parameter is −d ln ν/d ln V, and a slope is that times the frequency over the bulk modulus, both at zero pressure and 0 K.", "In our tests, two codes' Grüneisen parameters differed by up to 0.15 for lines above 170 cm⁻¹, and mostly by up to 0.4 for those from 90 to 150, and none under 90 was compared. For a line near 90 cm⁻¹ that pressure softens fast, they were −5.9 and −4.4.", "Polar modes are taken at their transverse frequencies.", "The magnetic order lowers the symmetry, and so splits some lines. Their means are given.", "The remaining notes are on the crystal's structure and ground state.", "The gap in r²SCAN is typically 20 to 30% too narrow, by our tests.", "r²SCAN can choose the wrong magnetic order, or give one to a crystal that really has none."], "caution": "The crystal's structure or ground state is in some doubt; see the notes after the results.", "values": {"highest_mode_slope_cm-1_per_GPa": 4.9, "highest_mode_gruneisen_parameter": 0.54, "least_gruneisen_parameter_of_modes_from_50_cm-1": -0.9, "modes": [{"frequency_cm-1": 65, "symmetry": "Au", "allowed_in": "neither Raman nor infrared", "gruneisen_parameter": 0.3, "slope_cm-1_per_GPa": 0.2, "kinetic_energy_and_motion": "Gd 80%"}, {"frequency_cm-1": 65, "symmetry": "B3u", "allowed_in": "infrared", "gruneisen_parameter": 1.2, "slope_cm-1_per_GPa": 0.7, "kinetic_energy_and_motion": "Gd 71%, O 18%"}, {"frequency_cm-1": 70, "symmetry": "B3g", "allowed_in": "Raman", "gruneisen_parameter": 0.6, "slope_cm-1_per_GPa": 0.4, "kinetic_energy_and_motion": "Gd 84%"}, {"frequency_cm-1": 78, "symmetry": "Ag", "allowed_in": "Raman", "gruneisen_parameter": 0.3, "slope_cm-1_per_GPa": 0.2, "kinetic_energy_and_motion": "Gd 75%, O 18%"}, {"frequency_cm-1": 79, "symmetry": "B1g", "allowed_in": "Raman", "gruneisen_parameter": -0.4, "slope_cm-1_per_GPa": -0.3, "kinetic_energy_and_motion": "Gd 92%"}, {"frequency_cm-1": 88, "symmetry": "B2g", "allowed_in": "Raman", "gruneisen_parameter": 0.1, "slope_cm-1_per_GPa": 0.1, "kinetic_energy_and_motion": "Gd 77%"}, {"frequency_cm-1": 89, "symmetry": "B2u", "allowed_in": "infrared", "gruneisen_parameter": 0.5, "slope_cm-1_per_GPa": 0.4, "kinetic_energy_and_motion": "Gd 92%"}, {"frequency_cm-1": 101, "symmetry": "B3g", "allowed_in": "Raman", "gruneisen_parameter": 1.4, "slope_cm-1_per_GPa": 1.2, "kinetic_energy_and_motion": "Gd 87%"}, {"frequency_cm-1": 101, "symmetry": "Au", "allowed_in": "neither Raman nor infrared", "gruneisen_parameter": 1.2, "slope_cm-1_per_GPa": 1.1, "kinetic_energy_and_motion": "Gd 91%"}, {"frequency_cm-1": 110, "symmetry": "B2u", "allowed_in": "infrared", "gruneisen_parameter": 1.4, "slope_cm-1_per_GPa": 1.3, "kinetic_energy_and_motion": "Gd 95%"}, {"frequency_cm-1": 114, "symmetry": "B1g", "allowed_in": "Raman", "gruneisen_parameter": 1.6, "slope_cm-1_per_GPa": 1.6, "kinetic_energy_and_motion": "Gd 97%"}, {"frequency_cm-1": 117, "symmetry": "Au", "allowed_in": "neither Raman nor infrared", "gruneisen_parameter": 1.3, "slope_cm-1_per_GPa": 1.4, "kinetic_energy_and_motion": "Gd 87%"}, {"frequency_cm-1": 119, "symmetry": "B3g", "allowed_in": "Raman", "gruneisen_parameter": 1.3, "slope_cm-1_per_GPa": 1.3, "kinetic_energy_and_motion": "Gd 85%"}, {"frequency_cm-1": 123, "symmetry": "B2g", "allowed_in": "Raman", "gruneisen_parameter": 0.1, "slope_cm-1_per_GPa": 0.1, "kinetic_energy_and_motion": "Gd 74%, O 19%"}, {"frequency_cm-1": 133, "symmetry": "Ag", "allowed_in": "Raman", "gruneisen_parameter": 1.2, "slope_cm-1_per_GPa": 1.4, "kinetic_energy_and_motion": "Gd 83%"}, {"frequency_cm-1": 133, "symmetry": "B1u", "allowed_in": "infrared", "gruneisen_parameter": 1.4, "slope_cm-1_per_GPa": 1.6, "kinetic_energy_and_motion": "Gd 80%, O 17%"}, {"frequency_cm-1": 141, "symmetry": "B1g", "allowed_in": "Raman", "gruneisen_parameter": -0.5, "slope_cm-1_per_GPa": -0.6, "kinetic_energy_and_motion": "O 47%, Gd 41%"}, {"frequency_cm-1": 147, "symmetry": "B1u", "allowed_in": "infrared", "gruneisen_parameter": 0.4, "slope_cm-1_per_GPa": 0.6, "kinetic_energy_and_motion": "Gd 45%, O 35%, Si 20%"}, {"frequency_cm-1": 148, "symmetry": "B1g", "allowed_in": "Raman", "gruneisen_parameter": 0.9, "slope_cm-1_per_GPa": 1.2, "kinetic_energy_and_motion": "Gd 53%, O 45%"}, {"frequency_cm-1": 152, "symmetry": "Au", "allowed_in": "neither Raman nor infrared", "gruneisen_parameter": -0.9, "slope_cm-1_per_GPa": -1.1, "kinetic_energy_and_motion": "O 89%; turns Si₂O₇ groups"}, {"frequency_cm-1": 157, "symmetry": "B2g", "allowed_in": "Raman", "gruneisen_parameter": 1.2, "slope_cm-1_per_GPa": 1.6, "kinetic_energy_and_motion": "Gd 84%"}, {"frequency_cm-1": 157, "symmetry": "Ag", "allowed_in": "Raman", "gruneisen_parameter": 1.4, "slope_cm-1_per_GPa": 1.9, "kinetic_energy_and_motion": "Gd 74%, O 20%"}, {"frequency_cm-1": 165, "symmetry": "B3g", "allowed_in": "Raman", "gruneisen_parameter": 0.6, "slope_cm-1_per_GPa": 0.8, "kinetic_energy_and_motion": "O 80%, Si 16%"}, {"frequency_cm-1": 176, "symmetry": "B3u", "allowed_in": "infrared", "gruneisen_parameter": 0.38, "slope_cm-1_per_GPa": 0.6, "kinetic_energy_and_motion": "O 50%, Gd 31%, Si 19%"}, {"frequency_cm-1": 177, "symmetry": "Ag", "allowed_in": "Raman", "gruneisen_parameter": 0.92, "slope_cm-1_per_GPa": 1.4, "kinetic_energy_and_motion": "O 59%, Gd 28%"}, {"frequency_cm-1": 177, "symmetry": "B1g", "allowed_in": "Raman", "gruneisen_parameter": 0.64, "slope_cm-1_per_GPa": 1.0, "kinetic_energy_and_motion": "O 83%, Si 17%"}, {"frequency_cm-1": 178, "symmetry": "B1u", "allowed_in": "infrared", "gruneisen_parameter": -0.62, "slope_cm-1_per_GPa": -1.0, "kinetic_energy_and_motion": "O 82%; bends Si₂O₇ groups"}, {"frequency_cm-1": 179, "symmetry": "B2u", "allowed_in": "infrared", "gruneisen_parameter": 0.84, "slope_cm-1_per_GPa": 1.3, "kinetic_energy_and_motion": "O 74%; turns Si₂O₇ groups"}, {"frequency_cm-1": 180, "symmetry": "B3u", "allowed_in": "infrared", "gruneisen_parameter": 0.16, "slope_cm-1_per_GPa": 0.3, "kinetic_energy_and_motion": "O 83%"}, {"frequency_cm-1": 184, "symmetry": "B1u", "allowed_in": "infrared", "gruneisen_parameter": 1.17, "slope_cm-1_per_GPa": 1.9, "kinetic_energy_and_motion": "Gd 52%, O 39%"}, {"frequency_cm-1": 187, "symmetry": "B3g", "allowed_in": "Raman", "gruneisen_parameter": 0.68, "slope_cm-1_per_GPa": 1.1, "kinetic_energy_and_motion": "O 78%, Gd 18%"}, {"frequency_cm-1": 187, "symmetry": "B2u", "allowed_in": "infrared", "gruneisen_parameter": 0.38, "slope_cm-1_per_GPa": 0.6, "kinetic_energy_and_motion": "O 76%, Gd 17%"}, {"frequency_cm-1": 188, "symmetry": "Au", "allowed_in": "neither Raman nor infrared", "gruneisen_parameter": 0.67, "slope_cm-1_per_GPa": 1.1, "kinetic_energy_and_motion": "O 75%"}, {"frequency_cm-1": 189, "symmetry": "B2g", "allowed_in": "Raman", "gruneisen_parameter": -0.36, "slope_cm-1_per_GPa": -0.6, "kinetic_energy_and_motion": "O 70%, Gd 26%"}, {"frequency_cm-1": 190, "symmetry": "B3u", "allowed_in": "infrared", "gruneisen_parameter": 1.28, "slope_cm-1_per_GPa": 2.1, "kinetic_energy_and_motion": "Gd 88%"}, {"frequency_cm-1": 204, "symmetry": "Ag", "allowed_in": "Raman", "gruneisen_parameter": 0.52, "slope_cm-1_per_GPa": 0.9, "kinetic_energy_and_motion": "O 70%, Si 16%"}, {"frequency_cm-1": 208, "symmetry": "B2g", "allowed_in": "Raman", "gruneisen_parameter": 0.4, "slope_cm-1_per_GPa": 0.7, "kinetic_energy_and_motion": "O 61%, Si 24%"}, {"frequency_cm-1": 211, "symmetry": "Ag", "allowed_in": "Raman", "gruneisen_parameter": 0.13, "slope_cm-1_per_GPa": 0.2, "kinetic_energy_and_motion": "O 72%, Si 16%; shifts Si₂O₇ groups"}, {"frequency_cm-1": 213, "symmetry": "B1u", "allowed_in": "infrared", "gruneisen_parameter": 0.55, "slope_cm-1_per_GPa": 1.0, "kinetic_energy_and_motion": "O 62%, Gd 24%"}, {"frequency_cm-1": 219, "symmetry": "B3u", "allowed_in": "infrared", "gruneisen_parameter": 0.65, "slope_cm-1_per_GPa": 1.2, "kinetic_energy_and_motion": "O 65%, Gd 24%"}, {"frequency_cm-1": 224, "symmetry": "Au", "allowed_in": "neither Raman nor infrared", "gruneisen_parameter": 2.71, "slope_cm-1_per_GPa": 5.3, "kinetic_energy_and_motion": "O 81%; bends Si₂O₇ groups"}, {"frequency_cm-1": 226, "symmetry": "B3g", "allowed_in": "Raman", "gruneisen_parameter": 2.04, "slope_cm-1_per_GPa": 4.0, "kinetic_energy_and_motion": "O 72%, Si 15%; stretches Gd–O"}, {"frequency_cm-1": 229, "symmetry": "B2g", "allowed_in": "Raman", "gruneisen_parameter": 1.31, "slope_cm-1_per_GPa": 2.6, "kinetic_energy_and_motion": "O 68%, Si 24%; shifts Si₂O₇ groups"}, {"frequency_cm-1": 231, "symmetry": "B1g", "allowed_in": "Raman", "gruneisen_parameter": 2.41, "slope_cm-1_per_GPa": 4.8, "kinetic_energy_and_motion": "O 89%; bends Si₂O₇ groups"}, {"frequency_cm-1": 235, "symmetry": "Ag", "allowed_in": "Raman", "gruneisen_parameter": 0.89, "slope_cm-1_per_GPa": 1.8, "kinetic_energy_and_motion": "O 71%, Si 23%"}, {"frequency_cm-1": 237, "symmetry": "B2u", "allowed_in": "infrared", "gruneisen_parameter": 2.16, "slope_cm-1_per_GPa": 4.5, "kinetic_energy_and_motion": "O 82%; stretches Gd–O"}, {"frequency_cm-1": 239, "symmetry": "B1u", "allowed_in": "infrared", "gruneisen_parameter": 1.19, "slope_cm-1_per_GPa": 2.5, "kinetic_energy_and_motion": "O 55%, Si 34%"}, {"frequency_cm-1": 240, "symmetry": "Au", "allowed_in": "neither Raman nor infrared", "gruneisen_parameter": 3.1, "slope_cm-1_per_GPa": 6.5, "kinetic_energy_and_motion": "O 78%; stretches Gd–O"}, {"frequency_cm-1": 241, "symmetry": "B2g", "allowed_in": "Raman", "gruneisen_parameter": 0.91, "slope_cm-1_per_GPa": 1.9, "kinetic_energy_and_motion": "O 73%, Si 21%"}, {"frequency_cm-1": 244, "symmetry": "B2u", "allowed_in": "infrared", "gruneisen_parameter": 2.94, "slope_cm-1_per_GPa": 6.2, "kinetic_energy_and_motion": "O 89%; stretches Gd–O"}, {"frequency_cm-1": 248, "symmetry": "B3u", "allowed_in": "infrared", "gruneisen_parameter": 1.67, "slope_cm-1_per_GPa": 3.6, "kinetic_energy_and_motion": "O 71%, Si 24%"}, {"frequency_cm-1": 255, "symmetry": "B1g", "allowed_in": "Raman", "gruneisen_parameter": 3.26, "slope_cm-1_per_GPa": 7.2, "kinetic_energy_and_motion": "O 77%; stretches Gd–O"}, {"frequency_cm-1": 263, "symmetry": "B3g", "allowed_in": "Raman", "gruneisen_parameter": 2.79, "slope_cm-1_per_GPa": 6.4, "kinetic_energy_and_motion": "O 84%; bends Si₂O₇ groups"}, {"frequency_cm-1": 287, "symmetry": "Au", "allowed_in": "neither Raman nor infrared", "gruneisen_parameter": 2.3, "slope_cm-1_per_GPa": 5.8, "kinetic_energy_and_motion": "O 89%; bends Si₂O₇ groups"}, {"frequency_cm-1": 299, "symmetry": "B3u", "allowed_in": "infrared", "gruneisen_parameter": 0.05, "slope_cm-1_per_GPa": 0.1, "kinetic_energy_and_motion": "O 89%; bends Si₂O₇ groups"}, {"frequency_cm-1": 309, "symmetry": "Ag", "allowed_in": "Raman", "gruneisen_parameter": 0.28, "slope_cm-1_per_GPa": 0.8, "kinetic_energy_and_motion": "O 82%; bends Si₂O₇ groups"}, {"frequency_cm-1": 315, "symmetry": "B1g", "allowed_in": "Raman", "gruneisen_parameter": 1.57, "slope_cm-1_per_GPa": 4.3, "kinetic_energy_and_motion": "O 82%, Si 18%; stretches Gd–O"}, {"frequency_cm-1": 319, "symmetry": "B1u", "allowed_in": "infrared", "gruneisen_parameter": 0.24, "slope_cm-1_per_GPa": 0.7, "kinetic_energy_and_motion": "O 89%; bends Si₂O₇ groups"}, {"frequency_cm-1": 320, "symmetry": "B2g", "allowed_in": "Raman", "gruneisen_parameter": 0.42, "slope_cm-1_per_GPa": 1.2, "kinetic_energy_and_motion": "O 86%; bends Si₂O₇ groups"}, {"frequency_cm-1": 325, "symmetry": "B2u", "allowed_in": "infrared", "gruneisen_parameter": 1.64, "slope_cm-1_per_GPa": 4.6, "kinetic_energy_and_motion": "O 92%; bends Si₂O₇ groups"}, {"frequency_cm-1": 337, "symmetry": "B3g", "allowed_in": "Raman", "gruneisen_parameter": 1.47, "slope_cm-1_per_GPa": 4.3, "kinetic_energy_and_motion": "O 91%; stretches Gd–O"}, {"frequency_cm-1": 363, "symmetry": "B1u", "allowed_in": "infrared", "gruneisen_parameter": 0.04, "slope_cm-1_per_GPa": 0.1, "kinetic_energy_and_motion": "O 92%; bends Si₂O₇ groups"}, {"frequency_cm-1": 365, "symmetry": "B2g", "allowed_in": "Raman", "gruneisen_parameter": 0.1, "slope_cm-1_per_GPa": 0.3, "kinetic_energy_and_motion": "O 97%; bends Si₂O₇ groups"}, {"frequency_cm-1": 369, "symmetry": "Ag", "allowed_in": "Raman", "gruneisen_parameter": 0.4, "slope_cm-1_per_GPa": 1.3, "kinetic_energy_and_motion": "O 92%; bends Si₂O₇ groups"}, {"frequency_cm-1": 371, "symmetry": "Ag", "allowed_in": "Raman", "gruneisen_parameter": 1.29, "slope_cm-1_per_GPa": 4.2, "kinetic_energy_and_motion": "O 88%; bends Si₂O₇ groups"}, {"frequency_cm-1": 376, "symmetry": "B3u", "allowed_in": "infrared", "gruneisen_parameter": 0.14, "slope_cm-1_per_GPa": 0.5, "kinetic_energy_and_motion": "O 92%; bends Si₂O₇ groups"}, {"frequency_cm-1": 390, "symmetry": "B1u", "allowed_in": "infrared", "gruneisen_parameter": 1.5, "slope_cm-1_per_GPa": 5.1, "kinetic_energy_and_motion": "O 85%; bends Si₂O₇ groups"}, {"frequency_cm-1": 394, "symmetry": "B2u", "allowed_in": "infrared", "gruneisen_parameter": 1.44, "slope_cm-1_per_GPa": 5.0, "kinetic_energy_and_motion": "O 85%; bends Si₂O₇ groups"}, {"frequency_cm-1": 404, "symmetry": "B1g", "allowed_in": "Raman", "gruneisen_parameter": 1.61, "slope_cm-1_per_GPa": 5.7, "kinetic_energy_and_motion": "O 99%; bends Si₂O₇ groups"}, {"frequency_cm-1": 415, "symmetry": "B3g", "allowed_in": "Raman", "gruneisen_parameter": 1.72, "slope_cm-1_per_GPa": 6.2, "kinetic_energy_and_motion": "O 95%; bends Si₂O₇ groups"}, {"frequency_cm-1": 416, "symmetry": "Au", "allowed_in": "neither Raman nor infrared", "gruneisen_parameter": 1.15, "slope_cm-1_per_GPa": 4.2, "kinetic_energy_and_motion": "O 96%; bends Si₂O₇ groups"}, {"frequency_cm-1": 416, "symmetry": "B2g", "allowed_in": "Raman", "gruneisen_parameter": 0.94, "slope_cm-1_per_GPa": 3.4, "kinetic_energy_and_motion": "O 68%, Si 28%; bends Si₂O₇ groups"}, {"frequency_cm-1": 420, "symmetry": "B3u", "allowed_in": "infrared", "gruneisen_parameter": -0.08, "slope_cm-1_per_GPa": -0.3, "kinetic_energy_and_motion": "O 70%, Si 30%; bends Si₂O₇ groups"}, {"frequency_cm-1": 423, "symmetry": "Ag", "allowed_in": "Raman", "gruneisen_parameter": -0.04, "slope_cm-1_per_GPa": -0.1, "kinetic_energy_and_motion": "O 69%, Si 29%; bends Si₂O₇ groups"}, {"frequency_cm-1": 438, "symmetry": "B3u", "allowed_in": "infrared", "gruneisen_parameter": 1.03, "slope_cm-1_per_GPa": 3.9, "kinetic_energy_and_motion": "O 77%, Si 23%; bends Si₂O₇ groups"}, {"frequency_cm-1": 440, "symmetry": "B1u", "allowed_in": "infrared", "gruneisen_parameter": 0.04, "slope_cm-1_per_GPa": 0.1, "kinetic_energy_and_motion": "O 68%, Si 31%; bends Si₂O₇ groups"}, {"frequency_cm-1": 443, "symmetry": "B2g", "allowed_in": "Raman", "gruneisen_parameter": 0.07, "slope_cm-1_per_GPa": 0.3, "kinetic_energy_and_motion": "O 71%, Si 28%; bends Si₂O₇ groups"}, {"frequency_cm-1": 447, "symmetry": "Au", "allowed_in": "neither Raman nor infrared", "gruneisen_parameter": 1.38, "slope_cm-1_per_GPa": 5.4, "kinetic_energy_and_motion": "O 84%; bends Si₂O₇ groups"}, {"frequency_cm-1": 452, "symmetry": "B1g", "allowed_in": "Raman", "gruneisen_parameter": 1.4, "slope_cm-1_per_GPa": 5.5, "kinetic_energy_and_motion": "O 97%; bends Si₂O₇ groups"}, {"frequency_cm-1": 455, "symmetry": "B2u", "allowed_in": "infrared", "gruneisen_parameter": 1.18, "slope_cm-1_per_GPa": 4.7, "kinetic_energy_and_motion": "O 94%; bends Si₂O₇ groups"}, {"frequency_cm-1": 457, "symmetry": "B3g", "allowed_in": "Raman", "gruneisen_parameter": 1.27, "slope_cm-1_per_GPa": 5.1, "kinetic_energy_and_motion": "O 98%; bends Si₂O₇ groups"}, {"frequency_cm-1": 482, "symmetry": "B3u", "allowed_in": "infrared", "gruneisen_parameter": 0.19, "slope_cm-1_per_GPa": 0.8, "kinetic_energy_and_motion": "O 65%, Si 34%; bends Si₂O₇ groups"}, {"frequency_cm-1": 494, "symmetry": "Ag", "allowed_in": "Raman", "gruneisen_parameter": 0.25, "slope_cm-1_per_GPa": 1.1, "kinetic_energy_and_motion": "O 71%, Si 29%; bends Si₂O₇ groups"}, {"frequency_cm-1": 500, "symmetry": "B1u", "allowed_in": "infrared", "gruneisen_parameter": 0.18, "slope_cm-1_per_GPa": 0.8, "kinetic_energy_and_motion": "O 67%, Si 32%; bends Si₂O₇ groups"}, {"frequency_cm-1": 501, "symmetry": "B2g", "allowed_in": "Raman", "gruneisen_parameter": 0.09, "slope_cm-1_per_GPa": 0.4, "kinetic_energy_and_motion": "O 72%, Si 28%; bends Si₂O₇ groups"}, {"frequency_cm-1": 507, "symmetry": "B1g", "allowed_in": "Raman", "gruneisen_parameter": 0.56, "slope_cm-1_per_GPa": 2.5, "kinetic_energy_and_motion": "O 71%, Si 27%; bends Si₂O₇ groups"}, {"frequency_cm-1": 509, "symmetry": "B3g", "allowed_in": "Raman", "gruneisen_parameter": 0.58, "slope_cm-1_per_GPa": 2.6, "kinetic_energy_and_motion": "O 68%, Si 31%; bends Si₂O₇ groups"}, {"frequency_cm-1": 513, "symmetry": "Ag", "allowed_in": "Raman", "gruneisen_parameter": 0.44, "slope_cm-1_per_GPa": 2.0, "kinetic_energy_and_motion": "O 66%, Si 33%; bends Si₂O₇ groups"}, {"frequency_cm-1": 517, "symmetry": "B2u", "allowed_in": "infrared", "gruneisen_parameter": 0.92, "slope_cm-1_per_GPa": 4.1, "kinetic_energy_and_motion": "O 79%, Si 21%; bends Si₂O₇ groups"}, {"frequency_cm-1": 519, "symmetry": "Au", "allowed_in": "neither Raman nor infrared", "gruneisen_parameter": 0.94, "slope_cm-1_per_GPa": 4.3, "kinetic_energy_and_motion": "O 80%, Si 20%; bends Si₂O₇ groups"}, {"frequency_cm-1": 519, "symmetry": "B3u", "allowed_in": "infrared", "gruneisen_parameter": 0.47, "slope_cm-1_per_GPa": 2.1, "kinetic_energy_and_motion": "O 62%, Si 37%; bends Si₂O₇ groups"}, {"frequency_cm-1": 539, "symmetry": "B2g", "allowed_in": "Raman", "gruneisen_parameter": 0.64, "slope_cm-1_per_GPa": 3.0, "kinetic_energy_and_motion": "O 63%, Si 35%; bends Si₂O₇ groups"}, {"frequency_cm-1": 542, "symmetry": "B1u", "allowed_in": "infrared", "gruneisen_parameter": 0.49, "slope_cm-1_per_GPa": 2.3, "kinetic_energy_and_motion": "O 74%, Si 25%; bends Si₂O₇ groups"}, {"frequency_cm-1": 546, "symmetry": "Au", "allowed_in": "neither Raman nor infrared", "gruneisen_parameter": 0.55, "slope_cm-1_per_GPa": 2.6, "kinetic_energy_and_motion": "O 85%; bends Si₂O₇ groups"}, {"frequency_cm-1": 570, "symmetry": "B2u", "allowed_in": "infrared", "gruneisen_parameter": 0.7, "slope_cm-1_per_GPa": 3.5, "kinetic_energy_and_motion": "O 81%, Si 18%; bends Si₂O₇ groups"}, {"frequency_cm-1": 579, "symmetry": "B1g", "allowed_in": "Raman", "gruneisen_parameter": 0.71, "slope_cm-1_per_GPa": 3.6, "kinetic_energy_and_motion": "O 89%; bends Si₂O₇ groups"}, {"frequency_cm-1": 594, "symmetry": "B3g", "allowed_in": "Raman", "gruneisen_parameter": 0.77, "slope_cm-1_per_GPa": 4.0, "kinetic_energy_and_motion": "O 86%; bends Si₂O₇ groups"}, {"frequency_cm-1": 621, "symmetry": "Ag", "allowed_in": "Raman", "gruneisen_parameter": 0.27, "slope_cm-1_per_GPa": 1.5, "kinetic_energy_and_motion": "Si 63%, O 37%; stretches Si–O symmetrically"}, {"frequency_cm-1": 624, "symmetry": "B1u", "allowed_in": "infrared", "gruneisen_parameter": 0.24, "slope_cm-1_per_GPa": 1.3, "kinetic_energy_and_motion": "Si 56%, O 44%; stretches Si–O symmetrically"}, {"frequency_cm-1": 638, "symmetry": "B3u", "allowed_in": "infrared", "gruneisen_parameter": 0.37, "slope_cm-1_per_GPa": 2.1, "kinetic_energy_and_motion": "O 52%, Si 48%; stretches Si–O symmetrically"}, {"frequency_cm-1": 644, "symmetry": "B2g", "allowed_in": "Raman", "gruneisen_parameter": 0.54, "slope_cm-1_per_GPa": 3.0, "kinetic_energy_and_motion": "O 54%, Si 45%; stretches Si–O symmetrically"}, {"frequency_cm-1": 837, "symmetry": "B3u", "allowed_in": "infrared", "gruneisen_parameter": 0.5, "slope_cm-1_per_GPa": 3.7, "kinetic_energy_and_motion": "O 87%; stretches Si–O"}, {"frequency_cm-1": 840, "symmetry": "Ag", "allowed_in": "Raman", "gruneisen_parameter": 0.51, "slope_cm-1_per_GPa": 3.8, "kinetic_energy_and_motion": "O 88%; stretches Si–O"}, {"frequency_cm-1": 849, "symmetry": "B2g", "allowed_in": "Raman", "gruneisen_parameter": 0.49, "slope_cm-1_per_GPa": 3.7, "kinetic_energy_and_motion": "O 88%; stretches Si–O"}, {"frequency_cm-1": 865, "symmetry": "B1u", "allowed_in": "infrared", "gruneisen_parameter": 0.45, "slope_cm-1_per_GPa": 3.4, "kinetic_energy_and_motion": "O 87%; stretches Si–O"}, {"frequency_cm-1": 899, "symmetry": "Ag", "allowed_in": "Raman", "gruneisen_parameter": 0.41, "slope_cm-1_per_GPa": 3.2, "kinetic_energy_and_motion": "O 85%; stretches Si–O symmetrically"}, {"frequency_cm-1": 905, "symmetry": "B1u", "allowed_in": "infrared", "gruneisen_parameter": 0.41, "slope_cm-1_per_GPa": 3.2, "kinetic_energy_and_motion": "O 84%, Si 16%; stretches Si–O symmetrically"}, {"frequency_cm-1": 905, "symmetry": "B2g", "allowed_in": "Raman", "gruneisen_parameter": 0.43, "slope_cm-1_per_GPa": 3.4, "kinetic_energy_and_motion": "O 83%, Si 17%; stretches Si–O symmetrically"}, {"frequency_cm-1": 907, "symmetry": "B3u", "allowed_in": "infrared", "gruneisen_parameter": 0.46, "slope_cm-1_per_GPa": 3.7, "kinetic_energy_and_motion": "O 81%, Si 19%; stretches Si–O symmetrically"}, {"frequency_cm-1": 945, "symmetry": "B2u", "allowed_in": "infrared", "gruneisen_parameter": 0.54, "slope_cm-1_per_GPa": 4.4, "kinetic_energy_and_motion": "O 57%, Si 43%; stretches Si–O antisymmetrically"}, {"frequency_cm-1": 945, "symmetry": "B3g", "allowed_in": "Raman", "gruneisen_parameter": 0.53, "slope_cm-1_per_GPa": 4.4, "kinetic_energy_and_motion": "O 57%, Si 43%; stretches Si–O antisymmetrically"}, {"frequency_cm-1": 948, "symmetry": "B1u", "allowed_in": "infrared", "gruneisen_parameter": 0.52, "slope_cm-1_per_GPa": 4.3, "kinetic_energy_and_motion": "O 60%, Si 40%; stretches Si–O antisymmetrically"}, {"frequency_cm-1": 949, "symmetry": "B2g", "allowed_in": "Raman", "gruneisen_parameter": 0.52, "slope_cm-1_per_GPa": 4.3, "kinetic_energy_and_motion": "O 58%, Si 42%; stretches Si–O antisymmetrically"}, {"frequency_cm-1": 950, "symmetry": "Ag", "allowed_in": "Raman", "gruneisen_parameter": 0.5, "slope_cm-1_per_GPa": 4.2, "kinetic_energy_and_motion": "O 56%, Si 44%; stretches Si–O antisymmetrically"}, {"frequency_cm-1": 950, "symmetry": "B3u", "allowed_in": "infrared", "gruneisen_parameter": 0.5, "slope_cm-1_per_GPa": 4.1, "kinetic_energy_and_motion": "O 56%, Si 44%; stretches Si–O antisymmetrically"}, {"frequency_cm-1": 951, "symmetry": "Au", "allowed_in": "neither Raman nor infrared", "gruneisen_parameter": 0.63, "slope_cm-1_per_GPa": 5.2, "kinetic_energy_and_motion": "O 56%, Si 44%; stretches Si–O antisymmetrically"}, {"frequency_cm-1": 956, "symmetry": "B2u", "allowed_in": "infrared", "gruneisen_parameter": 0.64, "slope_cm-1_per_GPa": 5.3, "kinetic_energy_and_motion": "O 56%, Si 44%; stretches Si–O antisymmetrically"}, {"frequency_cm-1": 964, "symmetry": "B1g", "allowed_in": "Raman", "gruneisen_parameter": 0.55, "slope_cm-1_per_GPa": 4.6, "kinetic_energy_and_motion": "O 56%, Si 44%; stretches Si–O antisymmetrically"}, {"frequency_cm-1": 972, "symmetry": "Ag", "allowed_in": "Raman", "gruneisen_parameter": 0.63, "slope_cm-1_per_GPa": 5.4, "kinetic_energy_and_motion": "O 59%, Si 41%; stretches Si–O antisymmetrically"}, {"frequency_cm-1": 974, "symmetry": "B1u", "allowed_in": "infrared", "gruneisen_parameter": 0.64, "slope_cm-1_per_GPa": 5.4, "kinetic_energy_and_motion": "O 56%, Si 44%; stretches Si–O antisymmetrically"}, {"frequency_cm-1": 978, "symmetry": "B3u", "allowed_in": "infrared", "gruneisen_parameter": 0.6, "slope_cm-1_per_GPa": 5.1, "kinetic_energy_and_motion": "O 67%, Si 32%; stretches Si–O antisymmetrically"}, {"frequency_cm-1": 998, "symmetry": "Au", "allowed_in": "neither Raman nor infrared", "gruneisen_parameter": 0.52, "slope_cm-1_per_GPa": 4.5, "kinetic_energy_and_motion": "O 55%, Si 45%; stretches Si–O antisymmetrically"}, {"frequency_cm-1": 1003, "symmetry": "B3g", "allowed_in": "Raman", "gruneisen_parameter": 0.57, "slope_cm-1_per_GPa": 5.0, "kinetic_energy_and_motion": "O 56%, Si 44%; stretches Si–O antisymmetrically"}, {"frequency_cm-1": 1003, "symmetry": "B2g", "allowed_in": "Raman", "gruneisen_parameter": 0.56, "slope_cm-1_per_GPa": 4.9, "kinetic_energy_and_motion": "O 59%, Si 41%; stretches Si–O antisymmetrically"}, {"frequency_cm-1": 1010, "symmetry": "Ag", "allowed_in": "Raman", "gruneisen_parameter": 0.57, "slope_cm-1_per_GPa": 5.0, "kinetic_energy_and_motion": "O 87%; stretches Si–O antisymmetrically"}, {"frequency_cm-1": 1015, "symmetry": "B3u", "allowed_in": "infrared", "gruneisen_parameter": 0.58, "slope_cm-1_per_GPa": 5.2, "kinetic_energy_and_motion": "O 81%, Si 19%; stretches Si–O antisymmetrically"}, {"frequency_cm-1": 1016, "symmetry": "B2g", "allowed_in": "Raman", "gruneisen_parameter": 0.57, "slope_cm-1_per_GPa": 5.1, "kinetic_energy_and_motion": "O 87%; stretches Si–O antisymmetrically"}, {"frequency_cm-1": 1039, "symmetry": "B1u", "allowed_in": "infrared", "gruneisen_parameter": 0.59, "slope_cm-1_per_GPa": 5.4, "kinetic_energy_and_motion": "O 81%, Si 19%; stretches Si–O antisymmetrically"}, {"frequency_cm-1": 1040, "symmetry": "B1g", "allowed_in": "Raman", "gruneisen_parameter": 0.54, "slope_cm-1_per_GPa": 4.9, "kinetic_energy_and_motion": "O 55%, Si 45%; stretches Si–O antisymmetrically"}], "bulk_modulus_GPa": 115, "percent_change_of_axes_for_1_percent_of_volume": {"a": 0.43, "b": 0.18, "c": 0.39}}, "structure": {"cell": {"a": 13.864, "b": 8.29, "c": 5.066}, "sites": [["Gd", "8d", 0.1255, 0.0082, 0.1617], ["Si", "4c", 0.18, 0.25, 0.6233], ["Si", "4c", 0.461, 0.25, 0.1237], ["O", "4c", 0.0796, 0.25, 0.442], ["O", "4c", 0.1546, 0.25, 0.9328], ["O", "4c", 0.4011, 0.25, 0.8503], ["O", "8d", 0.0471, 0.584, 0.7891], ["O", "8d", 0.2317, 0.0883, 0.5162]], "relaxed_in": "r²SCAN", "starting_structure": "a measured one from the Crystallography Open Database"}, "ground_state": {"method": "r²SCAN", "program": "dft", "energy_above_hull_meV_per_atom": 0, "magnetic_order": "antiferromagnetic", "kind_of_order_is_decided_in_this_method": false}, "notes_on_the_results": {"notes": ["A separate calculation of its harmonic spectrum, by frozen waves, found no imaginary mode at its own wavevectors.", "The remaining notes are on the crystal's structure and ground state.", "The crystal's relaxation began in space group Pna2_1 with 44 atoms in the primitive cell, and ended within 0.03 Å of the higher symmetry of space group Pnma.", "The magnetic order is undecided, since the lowest states are too close to rank with confidence."]}, "run_times": {"this_property": ["r²SCAN relaxation in a fixed cell, 8 runs (44 atoms, 72 k-points, spin-polarised): from 1.7 min (3 steps) to 4.5 min (5 steps) on 16 vCPUs (AMD EPYC), summing to 25 min.", "r²SCAN finite-difference Γ-point phonons with their ground state, 3 runs (44 atoms, 24 k-points, spin-polarised): 69 min to 1.9 h each on 16 vCPUs (AMD EPYC), summing to 4.8 h.", "Together these used 84 vCPU-hours."]}}